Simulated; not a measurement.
{"formula": "MgZnSe2", "space_group": "P-4m2", "property": "effective masses", "method": {"name": "r²SCAN+rVV10 without spin–orbit coupling or phonons, as the bare bands' conductivity masses, averaged over each edge's carriers at 300 K", "program": "The DFT code and BoltzTraP2 26.3.1", "known_error": "In our tests against HSE06 with spin–orbit coupling, r²SCAN's mean masses were 8% off for the electrons of 12 semiconductors and 13% off for the holes of nine, which were mostly too light."}, "notes": ["A carrier's mass is the harmonic mean over directions.", "The distance to the next band is the least at one k-point, among the states within 0.1 eV of the edge.", "Spin–orbit coupling splits a degenerate valence top, and can make the holes' density-of-states mass lighter.", "The remaining notes are on the crystal's structure and ground state.", "The gap in r²SCAN+rVV10 is typically 20 to 30% too narrow, by our tests."], "caution": "The crystal's structure or ground state is in some doubt; see the notes after the results.", "structure": {"cell": {"a": 4.08, "c": 5.817}, "sites": [["Mg", "1a", 0, 0, 0], ["Zn", "1c", 0.5, 0.5, 0.5], ["Se", "2g", 0, 0.5, 0.2629]], "relaxed_in": "r²SCAN+rVV10", "starting_structure": "an ordered model of a disordered alloy, made by putting other elements into a structure from the Materials Project or the Crystallography Open Database and relaxing it with the learned potential PET-OMat"}, "values": {"electron_mass_mₑ": 0.18, "electron_masses_by_direction_mₑ": {"in the ab plane": 0.17, "along c": 0.19}, "electron_density_of_states_mass_mₑ": 0.17, "effective_density_of_conduction_states_at_300_K_per_cm3": 1.8e+18, "conduction_bottom_at": "Γ", "distance_to_the_next_conduction_band_eV": 0.99, "hole_mass_mₑ": 0.94, "hole_masses_by_direction_mₑ": {"in the ab plane": 0.9, "along c": 1.0}, "hole_density_of_states_mass_mₑ": 2.6, "effective_density_of_valence_states_at_300_K_per_cm3": 1.1e+20, "valence_top_at": "Γ", "distance_to_the_next_valence_band_eV": 0.0}, "ground_state": {"method": "r²SCAN+rVV10", "program": "dft", "energy_above_hull_meV_per_atom": 30, "magnetic_order": "none"}, "notes_on_the_results": {"notes": ["Two bands meet at the valence top.", "The remaining notes are on the crystal's structure and ground state.", "Another structure of this formula, one from Alexandria in space group Pna2_1, lies 6 meV per atom below the crystal."]}, "run_times": {"this_property": ["r²SCAN+rVV10 single point with band energies, 7 runs (4 atoms, 96 k-points): from 5 s (bands at 1 k-point) to 14 s (bands at 259 k-points) on 4 vCPUs (AMD EPYC), summing to 72 s.", "BoltzTraP2, band interpolation and Boltzmann transport (4 atoms, 4 bands, 707 irreducible k-points): 25 s on 4 vCPUs (AMD EPYC).", "Together these used 6.5 vCPU-minutes."]}}